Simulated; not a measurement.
{"material": "amorphous SiO₂/largely crystalline HfO₂ with an oxide layer of 50% Ba and 50% Pa", "family": "dipole layers between amorphous silica and largely crystalline hafnia", "design": {"dopant": "Ba", "codopant": "Pa", "share": 50}, "added_cations_1e14_per_cm2": {"Ba": 3.63, "Pa": 3.63}, "method": "Learned potentials made this structure. NEP89 quenched the two films, and PET-MAD relaxed them, and then, with every mass set to 25 u, melted the middle of the stack at 5000 K, held it at 3200 K for 4.5 ps, cooled it to 1400 K in 9 ps and then to 100 K, and relaxed it. r²SCAN at 500 eV (PAW, Γ point, dipole correction) then relaxed it for up to 12 steps, towards 0.12 eV/Å. Atoms tagged 0 stayed where the potentials put them, and those tagged 2 moved as one body. The undoped stacks' and crystalline oxides' values were calculated beforehand in the DFT code, with the same PAW files. A threshold shift is the vacuum step of a blank, which is the same stack with a layer of HfO₂, less this stack's.", "check_against_measurements": "This method missed its check: for six elements, differences between mean shifts were 0.32 V off, where 0.25 was allowed and predicting no change gives 0.44. That supports a large change's direction, and not its size. The other quantities are unchecked. No measured shift was compared for Ba. No measured shift was compared for Pa.", "limits": "There is no silicon channel, gate metal or fixed charge, and the layer was put at the interface by hand. The potentials have no explicit long-range electrostatics. PET-MAD's energies favour large dipoles more than r²SCAN's do, so it probably exaggerates differences between layers. The slab's free faces can set its gap. The melt's height is fixed by an assumed volume for each oxide, which the added thickness mostly repeats.", "note": "This is one small glass. Its step scatters from glass to glass by 0.6 to 1.2 V, depending on the layer, so only the mean of many is a prediction. A state's shares are as the DFT code divides it among the atoms, and another division would give other shares.", "zero_of_the_shifts": "The blank only adds HfO₂ to HfO₂, which should shift nothing, yet its vacuum step lies 0.26 ± 0.05 V from that of the stack with no layer, for an unknown cause. So the zero of these shifts is unsure by about that much, and those from the blank were mostly more negative than the measured ones.", "threshold_shift_of_all_cells_V": {"mean": -0.665, "standard_error": 0.073, "cells": 128, "mean_from_the_stack_with_no_layer": -0.401}, "r2SCAN": {"vacuum_step_hafnia_less_silica_eV": -0.789, "slab_gap_eV": 3.178, "highest_filled_state_shares": {"Si": 0.0, "O": 0.95, "Hf": 0.04, "Pa": 0.0, "Ba": 0.0}, "lowest_empty_state_shares": {"Si": 0.0, "O": 0.16, "Hf": 0.03, "Pa": 0.81, "Ba": 0.0}, "threshold_shift_V": -0.755, "largest_force_left_eV_per_angstrom": 1.807, "dopants": {"Ba": {"effective_coordination_number": 6.02, "oxygen_bond_angstrom": 2.724, "share_of_its_oxygens_on_Si": 0.48, "share_of_its_oxygens_on_Hf": 0.43}, "Pa": {"effective_coordination_number": 5.66, "oxygen_bond_angstrom": 2.194, "share_of_its_oxygens_on_Si": 0.29, "share_of_its_oxygens_on_Hf": 0.52}}, "Si_O_Si_bridges": 43, "oxygens_on_one_Si": 10, "O_O_bonds": 0}, "structure_from_the_learned_potentials": {"cell_angstrom": [10.5, 10.5, 30.0], "elements": "Si O Si Si Si O O O O Si O O Si O O O O O Si O O Si O O Si Si O Si O Si O O O O Si O O Si O Si O O O Si Si O Si Si Si O Si O O O Si O O O O O O O O Si O O O O O Si O O Hf O Hf O O O O O O Hf O O O Hf Hf O Hf O O Hf Hf Hf O O Hf O Hf O O Hf Hf Hf O Hf O O O Hf O O Hf Hf Hf O O O O O O Hf O O Hf O O O O O O O O O O Hf O O Hf Hf O O O O O Pa Pa O O O O O O O O Ba O Ba Pa O Ba Ba O O Pa O", "tags": "0000100111000100000111001101100111011011100001101100001110011011110010002212121222122121222221112111211221222211221221211221112222211111121111111111111111111111111111", "positions_angstrom": [[8.664, 9.329, 6.477], [10.185, 8.838, 6.416], [7.684, 6.596, 6.33], [7.259, 2.282, 8.756], [8.062, 8.697, 11.927], [2.057, 10.131, 6.398], [5.978, 1.662, 7.962], [2.398, 5.68, 11.379], [3.92, 7.616, 12.056], [2.711, 2.323, 9.387], [9.453, 3.037, 5.483], [3.985, 9.291, 7.873], [4.941, 5.082, 6.503], [10.168, 10.067, 10.093], [10.035, 4.465, 7.732], [1.264, 8.725, 8.462], [8.048, 9.364, 7.997], [1.68, 3.224, 8.529], [7.469, 8.053, 8.796], [9.356, 6.243, 18.773], [3.538, 7.302, 9.582], [0.517, 0.491, 14.608], [6.226, 5.941, 5.987], [8.746, 0.332, 5.867], [5.17, 4.342, 9.44], [3.755, 6.432, 10.949], [8.416, 2.32, 7.641], [9.131, 0.658, 10.73], [4.078, 3.16, 9.648], [5.539, 1.998, 6.416], [4.389, 0.881, 6.146], [0.091, 5.806, 12.669], [0.445, 7.448, 10.575], [7.903, 1.326, 9.886], [3.386, 0.126, 7.187], [2.077, 1.84, 10.803], [0.334, 4.898, 10.138], [2.026, 5.938, 6.351], [8.236, 10.362, 11.847], [3.533, 9.163, 11.631], [6.669, 3.658, 9.426], [6.88, 1.986, 5.494], [7.811, 8.13, 5.729], [4.512, 8.522, 9.174], [0.859, 4.606, 8.646], [2.083, 9.377, 10.944], [0.996, 1.989, 12.024], [1.22, 8.806, 6.84], [0.78, 6.006, 11.249], [4.959, 5.391, 10.654], [9.922, 4.499, 6.103], [8.8, 5.603, 5.708], [1.813, 5.718, 7.952], [5.887, 7.891, 8.656], [8.53, 1.532, 16.276], [0.486, 9.391, 14.753], [8.889, 1.144, 17.794], [4.932, 5.23, 8.107], [3.539, 5.602, 5.885], [5.854, 3.293, 18.667], [9.963, 1.934, 11.316], [0.9, 5.006, 5.587], [4.646, 9.525, 10.464], [0.846, 8.908, 10.011], [7.89, 8.142, 10.373], [4.39, 7.606, 14.999], [4.967, 3.49, 6.192], [1.839, 7.519, 6.098], [9.343, 8.224, 12.738], [8.409, 1.913, 6.07], [7.998, 6.759, 7.944], [3.024, 1.074, 8.431], [6.365, 5.226, 22.991], [7.476, 3.476, 22.7], [4.997, 10.432, 20.263], [10.198, 10.474, 22.503], [6.273, 1.755, 20.876], [7.807, 1.727, 24.514], [10.427, 5.308, 15.792], [4.998, 1.723, 24.466], [10.197, 3.469, 22.499], [3.7, 10.473, 24.09], [8.613, 3.702, 19.166], [2.228, 10.472, 22.698], [7.478, 10.478, 22.701], [2.467, 8.802, 18.865], [1.113, 1.723, 22.98], [5.749, 5.204, 20.849], [1.115, 8.723, 22.982], [2.556, 8.724, 24.512], [2.555, 1.726, 24.506], [8.952, 3.473, 24.088], [1.114, 5.222, 22.981], [8.157, 7.69, 17.931], [3.717, 8.746, 20.474], [6.476, 6.957, 18.93], [6.365, 8.727, 22.989], [1.784, 7.236, 14.35], [10.322, 7.112, 20.315], [1.334, 7.089, 18.994], [4.949, 10.476, 22.507], [5.124, 7.159, 20.432], [2.196, 5.248, 18.707], [8.952, 10.476, 24.09], [7.809, 5.224, 24.517], [10.264, 3.33, 20.332], [10.25, 1.724, 24.459], [4.999, 5.225, 24.465], [2.227, 6.973, 22.699], [6.362, 1.726, 22.99], [3.826, 1.545, 20.126], [7.082, 0.861, 15.9], [3.701, 6.972, 24.091], [3.698, 3.473, 24.09], [10.313, 10.445, 20.264], [10.195, 6.972, 22.499], [4.998, 8.723, 24.462], [3.243, 4.564, 17.197], [2.556, 5.223, 24.511], [6.734, 8.507, 12.84], [6.503, 0.231, 18.792], [8.954, 6.974, 24.09], [7.808, 8.73, 24.516], [8.464, 3.169, 16.218], [4.78, 3.296, 20.462], [9.157, 8.746, 19.539], [4.947, 6.974, 22.506], [10.25, 5.222, 24.456], [4.947, 3.474, 22.507], [2.228, 3.475, 22.694], [10.25, 8.719, 24.458], [8.982, 1.514, 20.471], [0.904, 8.775, 20.903], [6.233, 8.784, 20.914], [0.928, 1.746, 20.781], [7.531, 1.96, 19.202], [0.583, 5.201, 20.814], [7.477, 6.977, 22.706], [9.322, 4.67, 17.351], [5.77, 10.094, 16.994], [9.266, 7.944, 16.308], [6.593, 8.378, 16.661], [2.475, 8.463, 16.891], [1.17, 10.313, 18.813], [9.587, 1.189, 15.041], [2.823, 9.072, 14.995], [10.118, 7.199, 14.525], [5.315, 5.506, 13.221], [3.096, 4.193, 20.025], [4.158, 9.991, 18.315], [4.481, 10.467, 15.546], [3.916, 6.582, 18.84], [3.671, 10.008, 12.971], [0.831, 0.699, 13.014], [1.784, 0.908, 15.496], [2.476, 1.829, 17.811], [8.174, 6.075, 14.151], [9.235, 3.788, 13.61], [6.206, 6.78, 14.357], [5.413, 5.045, 15.748], [6.018, 0.441, 13.466], [2.873, 4.911, 14.351], [1.181, 3.267, 12.934], [7.626, 5.769, 17.015], [5.515, 5.339, 17.68], [0.606, 3.877, 18.444]]}, "structure_after_r2SCAN": {"cell_angstrom": [10.5, 10.5, 30.0], "elements": "Si O Si Si Si O O O O Si O O Si O O O O O Si O O Si O O Si Si O Si O Si O O O O Si O O Si O Si O O O Si Si O Si Si Si O Si O O O Si O O O O O O O O Si O O O O O Si O O Hf O Hf O O O O O O Hf O O O Hf Hf O Hf O O Hf Hf Hf O O Hf O Hf O O Hf Hf Hf O Hf O O O Hf O O Hf Hf Hf O O O O O O Hf O O Hf O O O O O O O O O O Hf O O Hf Hf O O O O O Pa Pa O O O O O O O O Ba O Ba Pa O Ba Ba O O Pa O", "tags": "0000100111000100000111001101100111011011100001101100001110011011110010002212121222122121222221112111211221222211221221211221112222211111121111111111111111111111111111", "positions_angstrom": [[8.664, 9.329, 6.477], [10.185, 8.838, 6.416], [7.684, 6.596, 6.33], [7.259, 2.282, 8.756], [8.102, 8.657, 11.919], [2.057, 10.131, 6.398], [5.978, 1.662, 7.962], [2.452, 5.652, 11.359], [3.91, 7.648, 12.064], [2.721, 2.329, 9.376], [9.453, 3.037, 5.483], [3.985, 9.291, 7.873], [4.941, 5.082, 6.503], [10.147, 10.033, 10.053], [10.035, 4.465, 7.732], [1.264, 8.725, 8.462], [8.048, 9.364, 7.997], [1.68, 3.224, 8.529], [7.469, 8.053, 8.796], [9.353, 5.869, 18.667], [3.567, 7.287, 9.597], [0.324, 0.351, 14.378], [6.226, 5.941, 5.987], [8.746, 0.332, 5.867], [5.18, 4.352, 9.445], [3.802, 6.439, 10.977], [8.416, 2.32, 7.641], [9.12, 0.629, 10.698], [4.083, 3.174, 9.65], [5.539, 1.998, 6.416], [4.389, 0.881, 6.146], [0.211, 5.756, 12.676], [0.488, 7.414, 10.557], [7.869, 1.299, 9.881], [3.386, 0.126, 7.187], [2.109, 1.821, 10.782], [0.349, 4.88, 10.144], [2.026, 5.938, 6.351], [8.262, 10.331, 11.835], [3.507, 9.181, 11.605], [6.676, 3.657, 9.433], [6.88, 1.986, 5.494], [7.811, 8.13, 5.729], [4.512, 8.522, 9.174], [0.859, 4.606, 8.646], [2.074, 9.381, 10.903], [0.974, 1.921, 11.953], [1.22, 8.806, 6.84], [0.84, 5.983, 11.233], [5.009, 5.393, 10.683], [9.922, 4.499, 6.103], [8.8, 5.603, 5.708], [1.813, 5.718, 7.952], [5.887, 7.891, 8.656], [8.384, 1.313, 15.975], [0.378, 9.254, 14.589], [8.86, 0.857, 17.428], [4.932, 5.23, 8.107], [3.539, 5.602, 5.885], [5.938, 2.904, 18.493], [9.959, 1.935, 11.207], [0.9, 5.006, 5.587], [4.638, 9.538, 10.457], [0.832, 8.892, 10.002], [7.899, 8.127, 10.357], [4.936, 8.611, 15.122], [4.967, 3.49, 6.192], [1.839, 7.519, 6.098], [9.385, 8.115, 12.666], [8.409, 1.913, 6.07], [7.998, 6.759, 7.944], [3.024, 1.074, 8.431], [6.498, 4.846, 22.809], [7.61, 3.097, 22.518], [5.137, 10.035, 20.045], [10.332, 10.094, 22.321], [6.402, 1.347, 20.682], [7.941, 1.348, 24.332], [10.504, 4.99, 15.625], [5.132, 1.344, 24.284], [10.33, 3.09, 22.317], [3.834, 10.094, 23.908], [8.697, 3.309, 18.948], [2.362, 10.093, 22.516], [7.612, 10.099, 22.519], [2.511, 8.425, 18.783], [1.247, 1.344, 22.798], [5.841, 4.843, 20.532], [1.248, 8.344, 22.8], [2.69, 8.345, 24.33], [2.689, 1.346, 24.324], [9.086, 3.094, 23.906], [1.248, 4.843, 22.799], [8.232, 7.418, 17.822], [3.794, 8.387, 20.383], [6.447, 6.768, 18.685], [6.499, 8.348, 22.807], [1.978, 7.243, 14.401], [10.416, 6.722, 20.128], [1.39, 6.694, 18.751], [5.082, 10.097, 22.324], [5.187, 6.836, 20.275], [2.282, 4.832, 18.622], [9.086, 10.096, 23.907], [7.943, 4.845, 24.335], [10.341, 2.938, 20.125], [10.384, 1.345, 24.277], [5.133, 4.845, 24.283], [2.361, 6.594, 22.517], [6.496, 1.347, 22.808], [3.946, 1.13, 19.925], [6.928, 0.646, 15.643], [3.835, 6.593, 23.909], [3.832, 3.094, 23.908], [10.424, 10.07, 20.144], [10.329, 6.593, 22.317], [5.132, 8.344, 24.28], [3.395, 4.116, 17.158], [2.689, 4.844, 24.329], [6.767, 8.487, 12.816], [6.503, -0.101, 18.456], [9.088, 6.594, 23.908], [7.942, 8.35, 24.334], [8.392, 2.954, 15.986], [4.883, 2.87, 20.293], [9.257, 8.393, 19.408], [5.081, 6.594, 22.324], [10.384, 4.842, 24.274], [5.081, 3.094, 22.325], [2.361, 3.096, 22.512], [10.384, 8.339, 24.276], [9.09, 1.104, 20.174], [1.044, 8.357, 20.708], [6.362, 8.421, 20.735], [1.015, 1.393, 20.637], [7.593, 1.562, 18.938], [0.71, 4.823, 20.608], [7.61, 6.598, 22.524], [9.36, 4.365, 17.192], [5.62, 9.75, 16.659], [9.608, 7.576, 16.39], [6.993, 8.225, 16.38], [2.39, 8.505, 16.766], [1.296, 10.0, 18.745], [9.346, 0.997, 14.652], [2.774, 9.23, 14.958], [10.244, 7.108, 14.484], [5.325, 5.634, 13.388], [3.199, 3.797, 19.939], [4.289, 9.396, 18.193], [4.138, 10.875, 15.785], [3.95, 6.182, 18.75], [3.61, 10.059, 12.926], [0.771, 0.553, 12.818], [1.516, 0.823, 15.337], [2.634, 1.453, 17.591], [8.28, 6.117, 14.17], [9.19, 3.775, 13.484], [6.31, 6.89, 14.489], [5.038, 5.74, 15.93], [5.942, 0.403, 13.312], [2.795, 4.765, 14.378], [1.156, 3.155, 12.917], [7.614, 5.436, 16.879], [5.582, 4.981, 17.674], [0.671, 3.527, 18.253]]}, "run_times": ["melt and quench of 2 cells with the learned potential PET-MAD, 64 runs (166 atoms): 2,533 to 7,048 s each on 4 vCPUs (AMD EPYC, Intel Xeon).", "r²SCAN relaxation, 128 runs (166 atoms): 292 to 1,799 s each on 16 vCPUs (AMD EPYC, Intel Xeon).", "HSE06 single point, 4 runs (166 atoms): 450 to 884 s each on 16 vCPUs (AMD EPYC, Intel Xeon)."]}